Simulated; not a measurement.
{"formula": "CaMg2Bi2", "space_group": "P-3m1", "property": "the gap and the moments in a hybrid functional", "method": {"name": "a hybrid functional, starting from the crystal as relaxed in r²SCAN+rVV10", "program": "dft", "settings": {"hybrid": "PBE0"}, "run_in": "PBE0", "as_run": ["The DFT code calculated the crystal as relaxed in r²SCAN+rVV10, with no atom moved, in PBE0, which has 25% exact exchange at every range, with the rest of exchange and correlation from PBE."], "in_general": "Bands and any moments are made self-consistent in the hybrid from the ground state's magnetic order, with atoms held and without spin–orbit coupling. The less a crystal screens, the more exact exchange it needs. In our tests against 125 nonmagnetic solids' measured gaps, HSE06 was mostly nearer where PBE0 gave under 5 eV, which averaged 0.5 too wide. PBE0 was nearer above. Beyond 6.5 eV both fell short. The DFT code gives the levels and the moments, and our own scripts find the band edges among them.", "caveats": ["Spin–orbit coupling, which is left out, may narrow or close this gap. In our tests on 266 insulators with bismuth, pooled over methods from PBE and r²SCAN to hybrids and G₀W₀, it took 0.45 eV off the gap in the median, and up to 1.7."]}, "notes": ["The DFT code calculated the crystal as relaxed in r²SCAN+rVV10, with no atom moved, in PBE0, which has 25% exact exchange at every range, with the rest of exchange and correlation from PBE."], "values": {"band_gap_by_PBE0_in_eV": 1.63}, "structure": {"cell": {"a": 4.735, "c": 7.652}, "sites": [["Ca", "1a", 0, 0, 0], ["Mg", "2d", "1/3", "2/3", 0.3715], ["Bi", "2d", "1/3", "2/3", 0.7591]], "relaxed_in": "r²SCAN+rVV10", "starting_structure": "a measured one from the Crystallography Open Database"}, "notes_on_the_results": {"notes": ["Band gap (PBE0): 1.63 eV, direct, at Γ. Spin–orbit coupling, which is left out, may narrow or close this gap. In our tests on 266 insulators with bismuth, pooled over methods from PBE and r²SCAN to hybrids and G₀W₀, it took 0.45 eV off the gap in the median, and up to 1.7. r²SCAN+rVV10's own gap is 1.05 eV, from Γ to M, and its least direct gap is 1.15 eV."]}, "run_times": {"this_calculation": ["PBE0 single point (5 atoms, 144 k-points): 31 s on 16 vCPUs (AMD EPYC)."]}}